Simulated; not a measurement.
{"formula": "C9H13EuN4O9", "space_group": "P-1", "property": "magnetic ground state among collinear orders", "method": {"name": "r²SCAN+rVV10", "program": "dft", "known_error": "On compounds whose moments are Eu's in our tests, it told rightly whether a magnet has a net moment or is an antiferromagnet in 40 of 65, gave a net moment to 25 of the 51 antiferromagnets, and gave moments to all 6 that have no magnetic order. Its competing phases and elements may have used any of our builds. Put on one zero, their energies agreed within 0.13 meV per atom in nine of ten, but about one magnetic run in fifty ended in another state."}, "notes": ["The moments are spins alone, and a site's is that within a sphere whose radius is about 0.4 of its atom's shortest bond.", "The polarisation is averaged over about 0.1 eV.", "r²SCAN can make the volume of a compound of divalent Eu 5% too small. It also binds trivalent Eu too weakly, by about 0.6 eV for each Eu atom beyond its usual error, in our test against measurement."], "caution": "Some of these results are doubtful; see the notes after them.", "values": {"magnetic_order": "ferromagnetic", "kind_of_order_is_decided_in_this_method": false, "net_moment_μB_per_formula_unit": 6.03, "magnetisation_T": 0.22, "site_moments_μB": {"Eu": 5.99}, "spin_polarisation_at_fermi_level_percent": 64, "list_of_orders": [{"order": "parallel spins", "energy_meV_per_magnetic_atom": 0}, {"order": "spins opposed in none of the Eu–Eu pairs at 5.41 Å, all at 5.64 Å, all at 6.99 Å and all at 7.70 Å", "energy_meV_per_magnetic_atom": 0.1}, {"order": "spins opposed in none of the Eu–Eu pairs at 5.41 Å, none at 5.64 Å, all at 6.99 Å and none at 7.70 Å", "energy_meV_per_magnetic_atom": 0.2}, {"order": "spins opposed in none of the Eu–Eu pairs at 5.41 Å, all at 5.64 Å, all at 6.99 Å and none at 7.70 Å", "energy_meV_per_magnetic_atom": 0.2}, {"order": "spins opposed in all of the Eu–Eu pairs at 5.41 Å, none at 5.64 Å, none at 6.99 Å and all at 7.70 Å", "energy_meV_per_magnetic_atom": 0.6}]}, "structure": {"cell": {"a": 7.798, "b": 9.658, "c": 10.328, "alpha": 117.95, "beta": 106.82, "gamma": 94.99}, "sites": [["Eu", "2i", 0.215, 0.2074, 0.3083], ["C", "2i", 0.0087, 0.5846, 0.2715], ["C", "2i", 0.0187, 0.1941, 0.9522], ["C", "2i", 0.0504, 0.7022, 0.2352], ["C", "2i", 0.0632, 0.3131, 0.905], ["C", "2i", 0.1379, 0.5956, 0.4164], ["C", "2i", 0.1495, 0.5447, 0.8281], ["C", "2i", 0.2207, 0.4425, 0.0048], ["C", "2i", 0.2666, 0.5577, 0.9664], ["C", "2i", 0.4322, 0.6917, 0.0735], ["O", "2i", 0.0747, 0.1197, 0.4471], ["O", "2i", 0.1244, 0.8702, 0.8244], ["O", "2i", 0.1341, 0.9146, 0.1294], ["O", "2i", 0.1378, 0.2108, 0.0741], ["O", "2i", 0.1569, 0.4666, 0.4136], ["O", "2i", 0.2213, 0.7372, 0.535], ["O", "2i", 0.4416, 0.0829, 0.4067], ["O", "2i", 0.4442, 0.3856, 0.5771], ["O", "2i", 0.4966, 0.2759, 0.2595], ["N", "2i", 0.3287, 0.1446, 0.7212], ["N", "2i", 0.3422, 0.1048, 0.8283], ["N", "2i", 0.4695, 0.272, 0.7792], ["N", "2i", 0.4903, 0.2047, 0.9586], ["H", "2i", 0.0385, 0.8491, 0.5415], ["H", "2i", 0.1473, 0.1191, 0.5423], ["H", "2i", 0.1551, 0.9093, 0.936], ["H", "2i", 0.1719, 0.8043, 0.3147], ["H", "2i", 0.1778, 0.6361, 0.7988], ["H", "2i", 0.2045, 0.9532, 0.8203], ["H", "2i", 0.3078, 0.4525, 0.1131], ["H", "2i", 0.4285, 0.9684, 0.3417], ["H", "2i", 0.3858, 0.7322, 0.6769], ["H", "2i", 0.4469, 0.5006, 0.6331], ["H", "2i", 0.4606, 0.3482, 0.6535], ["H", "2i", 0.4285, 0.8628, 0.5604], ["H", "2i", 0.4954, 0.2394, 0.1523]], "relaxed_in": "r²SCAN+rVV10", "starting_structure": "a measured one from the Crystallography Open Database"}, "ground_state": {"method": "r²SCAN+rVV10", "program": "dft", "energy_above_hull_meV_per_atom": 157}, "notes_on_the_results": {"notes": ["By their coarse meshes of k-points, the list's energies can be several meV off.", "Its Eu has a moment of about 6 μB, which marks it as trivalent, or nearly so. The real trivalent ion has no moment in its ground state, since its orbital moment, which is left out here, cancels its spin. r²SCAN+rVV10 also puts its one empty majority-spin 4f level at or just above the Fermi level, which closes any real gap or makes it far too narrow.", "The magnetic order is undecided, since the lowest states are too close to rank with confidence. One of them has opposed spins and no net moment, and the values are for another.", "This is the lowest state found from 16 collinear starts. The list's distances and energies, per Eu, are from rougher runs with fewer k-points, on the structure relaxed from parallel spins. With the full k-points, and relaxed only where that promised a gain, the best other state lies 0.1 meV per Eu higher. The list leaves out further states, from +0.2 up.", "The ground state's Fermi level lies about 0.1 eV below a gap of about 3.1 eV, with 2 holes between them for every 72 atoms. A functional without exact exchange, or a high symmetry, can spread out a carrier that the real crystal traps. The minority spin has a gap of 3.22 eV, with the Fermi level within 0.05 eV of its lower edge. r²SCAN puts europium's filled 4f states too high, which often closes a gap, and then makes its magnetic order and spin polarisation unreliable. In that functional the crystal's electrons nearly fill whole bands, so the real one may well be a semiconductor.", "r²SCAN+rVV10 can choose the wrong magnetic order in a metal."]}}